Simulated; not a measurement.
{"step": "CH3C(O)NCH* → CH3C(O)NC* + H*", "face": "Co(0001)", "about": "Part of a network of reactions for the thermal atomic layer deposition of Co on itself. The slab was cut from the crystal at rev-vdW-DF2's lattice (a = 2.478, c = 4.003 Å), and is 6.0 Å thick, with its lowest 50% of atoms held. It's a magnet in rev-vdW-DF2, with up to 1.7 μB on an atom, and the learned potentials that proposed its structures take no spin. In rev-vdW-DF2's tests of this slab with Cl, CO and an adatom, a finer k-mesh than the energies' moved an energy of adsorption by up to 0.02 eV (1.2%), a wider cell (where the site was the same) by 0.01 eV (0.7%), and more held layers by 0.02 eV (0.9%), where the percentages are of those energies' mean size. r²SCAN+rVV10 makes the clean slab a stronger magnet than rev-vdW-DF2 does (1.80 μB an atom against 1.67), and can stand apart on it: counted from CH₄ and H₂, it puts a C atom 0.67 eV higher, against at most 0.13 on the pure metals without spin.", "method": "Plane-wave PAW DFT in our DFT code. rev-vdW-DF2 made the structures and vibrations, from starts that learned potentials proposed, and r²SCAN+rVV10, optB88-vdW and RPBE are single points on those structures. optB88-vdW is close kin to rev-vdW-DF2, so their agreement shows little, and RPBE has no dispersion, so it binds large fragments too weakly. A star marks what is adsorbed. Each fragment is alone in its cell on a clean face, where a film that grows is crowded and rough. Energies are electronic, with no zero-point energy unless they say so. The slab is Co64, with its lowest 32 atoms held, in a cell of 0.85 nm² by 25 Å, with a dipole correction. Its k-mesh is 2×2 shifted for structures and 3×3 shifted for energies, which are extrapolated from a Gaussian smearing of 0.2 eV. Each energy had a search for lower electronic states. rev-vdW-DF2's also tested for a magnet, and the other methods have spin only where it found one. Wavenumbers are with the slab held still, so by the reduced mass the stretch of a bond to one of its atoms is too low, by up to about half where that atom is much the lighter. Reactants and products are each at their lowest found, and apart, from runs that aren't among those timed here. Atoms count as bonded within 1.22 times the sum of their covalent radii plus 0.1 Å, and hollows of different stacking aren't told apart.", "search": "The learned potential PET-MAD began 18 scans and 40 guesses with the bonds half made, and refined the lowest, which it also tried at 24 other places. Another learned potential climbed from 32 copies of the lowest tops. DFT tried 3 of the lowest paths, and a lower one may exist. Moves between sites and conformers are taken to be faster than the step. One calculator jumped between all these structures, which is the likely cause of any warning on its trajectory's energy.", "known_errors": ["Against 15 barriers of small molecules on Ru, Rh, Ir and NiAl, derived from measurements (three are those of functionals that match molecular beams, one of them RPBE), the mean absolute error was 0.41 eV (46% of the mean size) in rev-vdW-DF2, 0.50 (55%) in r²SCAN+rVV10, 0.35 (39%) in optB88-vdW and 0.16 (18%) in RPBE. On average rev-vdW-DF2 put the 7 from the gas 0.56 eV (77%) too low, the 5 splittings on the surface 0.29 eV (31%) too low and the 3 recombinations 0.28 eV (22%) too high. In rev-vdW-DF2, 29 differences between them of over 0.2 eV (0.87 on average) were 58% off, and 86% had the right sign. So rev-vdW-DF2 missed our pass mark (0.2 eV and 25%, with differences under 50% off and 85% right in sign). RPBE met it. Trends between faces are barely tested. No measured case had a halogen, a precursor or a large ligand, or was on Mo or a silicide.", "A random 162 steps were searched again on PET-MAD alone, about three times as hard and from another seed. In rev-vdW-DF2 its top was over 0.1 eV lower (about 14% of a typical barrier) in 24, and that much higher in 11. Only 10 of the lower ones were converged saddles that lead to the products, and those were at most 0.5 eV lower.", "As a test of the program alone, VASP made r²SCAN+rVV10 single points on the same structures for 1099 steps of smaller fragments without spin. Its barriers differed from our DFT code's by a mean 0.004 eV (0.6% of their mean size), and by at most 0.03."], "outcome": "The top is a saddle that was converged on DFT's forces, with a negative curvature along its mode. DFT relaxations from its two sides gave the structures before and after it. Those could stop at 0.05 eV/Å, so either may be a shelf and no true minimum.", "top_above_the_reactants_eV": {"rev-vdW-DF2": 0.42, "r²SCAN+rVV10": 0.6, "optB88-vdW": 0.43, "RPBE": 0.27, "range": "0.33 eV, 77% of their mean size (0.18 eV without RPBE)"}, "reaction_energy_eV": {"rev-vdW-DF2": -0.28, "r²SCAN+rVV10": -0.13, "optB88-vdW": -0.29, "RPBE": -0.44, "range": "0.31 eV, 109% of their mean size (0.16 eV without RPBE)", "signs": "agree"}, "rates": {"about": "By transition-state theory, at kT/h over the highest in free energy of the top and the two sides, with no tunnelling, diffusion or count of equivalent paths. Where two fragments meet, a constant is per site, and is to be multiplied by both coverages. The adsorbate's atoms vibrate harmonically on a rigid slab, with imaginary modes and those under 50 cm⁻¹ raised to that, which understates the entropy of what is loosely bound.", "°C": [200, 300, 400], "forward": {"rev-vdW-DF2_zero_point_change_to_the_top_eV": -0.13, "rev-vdW-DF2_prefactor_over_the_top_at_300_°C_per_s": "1.6e+13", "log10_rate_constant_per_s": {"rev-vdW-DF2": [10.1, 10.7, 11.2], "r²SCAN+rVV10": [8.2, 9.2, 9.8], "optB88-vdW": [10.0, 10.6, 11.1], "RPBE": [11.6, 12.0, 12.2], "range": [3.4, 2.8, 2.4], "range_without_RPBE": [1.9, 1.5, 1.4]}}, "backward": {"rev-vdW-DF2_zero_point_change_to_the_top_eV": -0.02, "rev-vdW-DF2_prefactor_over_the_top_at_300_°C_per_s": "7.2e+12", "log10_rate_constant_per_s": {"rev-vdW-DF2": [5.5, 6.8, 7.8], "r²SCAN+rVV10": [5.2, 6.6, 7.6], "optB88-vdW": [5.3, 6.7, 7.6], "RPBE": [5.4, 6.7, 7.7], "range": [0.3, 0.2, 0.2], "range_without_RPBE": [0.3, 0.2, 0.2]}}}, "in_rev-vdW-DF2": {"apart": {"CH3C(O)NCH*": "C to 2 Co; N to 2 Co; O to 1 Co", "CH3C(O)NC*": "C to 3 Co; O to 1 Co", "H*": "H to 3 Co"}, "along_the_path": {"before": {"eV_against_the_top_on_the_structures_mesh": 0.0, "parting_C1–H2_Å": 1.27, "bonded": "C to 3 Co; H to 1 Co; O to 1 Co"}, "top": {"eV_against_the_top_on_the_structures_mesh": 0.0, "parting_C1–H2_Å": 1.39, "bonded": "C to 3 Co; H to 1 Co; O to 1 Co"}, "after": {"eV_against_the_top_on_the_structures_mesh": -0.74, "parting_C1–H2_Å": 2.96, "bonded": "C to 3 Co; H to 3 Co; O to 1 Co"}}, "at_the_top": {"bonds_to_the_slab_Å": {"C1–Co(s)": [1.89, 1.97, 1.97], "H2–Co(s)": [1.54], "O9–Co(s)": [1.92]}, "own_bonds_Å": {"C1–H2": 1.39, "C1–N3": 1.33, "N3–C4": 1.34, "C4–C5": 1.5, "C5–H6": 1.09, "C5–H7": 1.1, "C5–H8": 1.1, "C4–O9": 1.28}, "bader_charge_e": -0.78, "bader_charges_e": {"C1": 0.11, "H2": -0.01, "N3": -1.16, "C4": 1.27, "C5": 0.03, "H6": 0.03, "H7": 0.03, "H8": 0.04, "O9": -1.12}, "work_function_eV": {"clean": 5.21, "with_it": 4.63}, "d_band_centre_of_the_bonded_atoms_when_clean_eV": -1.39, "moment_of_the_cell_μB": {"clean": 106.89, "with_it": 104.91}, "largest_move_of_a_slab_atom_Å": 0.14, "wavenumbers_cm-1": "174i 56 67 126 176 186 221 268 363 410 484 570 626 668 887 1000 1009 1256 1330 1350 1395 1428 1430 1915 2952 3019 3068", "structure_Å": "C1 0.00 0.00 1.33; H2 1.17 -0.68 1.62; N3 -0.42 0.26 2.56; C4 -1.54 0.92 2.88; C5 -1.81 1.14 4.34; H6 -1.25 0.43 4.95; H7 -2.89 1.07 4.53; H8 -1.49 2.16 4.61; O9 -2.39 1.40 2.06; Co(s) 1.23 -0.71 0.08; Co(s) 0.02 1.47 0.01; Co(s) -1.26 -0.75 0.01; Co(s) -2.48 1.44 0.14"}}, "run_times": ["a search for a fragment's poses with the learned potential PET-MAD (73 atoms): 682 s on 16 vCPUs (AMD EPYC).", "a search for a step's saddles with the learned potential PET-MAD (73 atoms): 1,168 s on 16 vCPUs (Intel Xeon).", "rev-vdW-DF2 search for a saddle and its ends in our DFT code, with the learned potential PET-MAD choosing the steps, 2 runs (73 atoms): 1,181 to 2,255 s each on 16 vCPUs (Intel Xeon).", "rev-vdW-DF2 relaxation of a slab in our DFT code (64 atoms): 82 s on 16 vCPUs (Intel Xeon).", "rev-vdW-DF2 single point on a slab in our DFT code, with a search for lower electronic states, 3 runs (64 to 73 atoms): 125 to 431 s each on 16 vCPUs (AMD EPYC, Intel Xeon).", "r²SCAN+rVV10 single point on a slab in our DFT code, with a search for lower electronic states, 2 runs (64 to 73 atoms): 301 to 659 s each on 16 vCPUs (AMD EPYC, Intel Xeon).", "optB88-vdW single point on a slab in our DFT code, with a search for lower electronic states, 2 runs (64 to 73 atoms): 136 to 798 s each on 16 vCPUs (AMD EPYC, Intel Xeon).", "RPBE single point on a slab in our DFT code, with a search for lower electronic states, 2 runs (64 to 73 atoms): 103 to 167 s each on 16 vCPUs (AMD EPYC).", "searches for saddles and their ends with a learned potential, and not DFT (73 atoms): 6 s on one shared H100.", "rev-vdW-DF2 force constants of an adsorbate by finite differences in our DFT code, 2 runs (73 atoms): 756 to 1,760 s each on 16 vCPUs (AMD EPYC, Intel Xeon)."]}